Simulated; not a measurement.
{"formula": "Bi2O3", "space_group": "P2_1/c", "property": "point defect", "of": {"defect": "S on O's site", "site": ["O", "4e", 0.0712, 0.1324, 0.825]}, "method": {"name": "DD-RSH-CAM supercell at one k-point, with the atoms held where r²SCAN left them after a search in PBEsol, and corrected for its size", "program": "VASP 6.6.1, with our DFT code for the band gap and the permittivities, and pydefect 0.10.1 for the correction"}, "notes": ["No charge more positive than +4 was calculated, though it may reach one, so a level may be missing. An electron that might trap itself beside it wasn't sought. Only the nearest neighbours are listed, so longer bonds may be left out.", "The remaining notes are on the crystal's structure and ground state.", "With spin–orbit coupling a gap in r²SCAN is usually too narrow, so it needn't be nearer the real one than the gap without."], "caution": "Some of these results are doubtful; see the notes after them.", "structure": {"cell": {"a": 9.309, "b": 7.342, "c": 10.114, "beta": 102.54}, "sites": [["Bi", "4e", 0.073, 0.1275, 0.1643], ["Bi", "4e", 0.2103, 0.5943, 0.0732], ["Bi", "4e", 0.2909, 0.1152, 0.9335], ["Bi", "4e", 0.4149, 0.5958, 0.8189], ["O", "4e", 0.0712, 0.1324, 0.825], ["O", "4e", 0.2163, 0.5614, 0.5748], ["O", "4e", 0.2217, 0.0466, 0.3434], ["O", "4e", 0.2683, 0.1966, 0.6136], ["O", "4e", 0.3068, 0.6419, 0.2838], ["O", "4e", 0.4187, 0.6481, 0.0304]], "relaxed_in": "r²SCAN", "starting_structure": "a calculated one from the Materials Project"}, "values": {"host_band_gap_eV": 3.9, "stable_charges": null, "transition_levels": [{"charges": "+4/+3", "above_valence_band_eV": 0.09, "below_conduction_band_eV": 3.81}, {"charges": "+3/+2", "above_valence_band_eV": 1.33, "below_conduction_band_eV": 2.57}, {"charges": "+2/0", "above_valence_band_eV": 1.44, "below_conduction_band_eV": 2.45}, {"charges": "0/-2", "above_valence_band_eV": null, "below_conduction_band_eV": null}]}, "ground_state": {"method": "r²SCAN", "program": "our DFT code", "energy_above_hull_meV_per_atom": 10, "magnetic_order": "none"}, "notes_on_the_results": {"notes": ["Charges from +4 to −2 were calculated, in a supercell of 80 atoms whose images lie 11.9 Å apart. There, at one mean-value k-point, away from Γ, VASP relaxed 26 defect structures with PBEsol, and then, with r²SCAN, the best at each charge that the defect held. A relaxation stops, often at its first step in the second functional, once it is predicted to gain under 4 meV more in the first or 8 meV in the second, and that gain is counted. One that runs out of steps may have up to 50 meV left. The size correction (after Kumagai and Oba) uses a static permittivity of 22 to 86 by axis. Of three sites it is on the one that is lowest at a charge of 0, by 0.38 and 0.48 eV in PBEsol. Its other charges were started only there, and on another site its levels may differ. Of the six sites that O has, only three were calculated.", "VASP then ran DD-RSH-CAM on eight of the defect's structures and on the perfect cell, with the atoms held. Those are the states that were stable in r²SCAN or might become so, and the hybrid hasn't tested any other charge. The valence-band top is the perfect cell's highest level, moved by r²SCAN's step from its k-point to the true top, and the gap of 3.9 eV is DD-RSH-CAM's by our DFT code. These values leave out spin–orbit coupling, which narrows the ground state's gap by 0.24 eV. DD-RSH-CAM's share of exact exchange falls from 100% at short range to 18% at long range, which is the inverse of the crystal's electronic permittivity, and is half way between at 0.4 Å.", "The study in r²SCAN has these doubts. At a charge of −2, but for the move of the conduction-band bottom to HSE06's, electrons are bound hardly more deeply than in the perfect crystal, if at all, and may lie on the host. So that charge isn't counted. Whether a charge more negative than 0 is stable isn't known, since that turns on an energy that this method can't give. The hybrid ran only on its structures, so a level beside a charge of −2 isn't settled here either.", "As the Fermi level rises through the gap, the defect's charge seems to go from +4 to +3, then +2, then 0, then −2. (+4/+3) lies 0.09 eV above the valence-band top and 3.81 eV below the conduction-band bottom. (+3/+2) lies 1.33 eV above the valence-band top and 2.57 eV below the conduction-band bottom. (+2/0) lies 1.44 eV above the valence-band top and 2.45 eV below the conduction-band bottom. It takes more than one electron at once (negative U), and there the charge +1 lies 0.52 eV higher. (0/−2) isn't settled, and came out 3.35 eV above the valence-band top and 0.54 eV below the conduction-band bottom. It takes more than one electron at once (negative U), and there the charge −1 lies 0.39 eV higher.", "Counting from the valence-band top, the study from r²SCAN's energies, in HSE06's gap of 3.3 eV, has (+4/+3) at 0.05 eV; (+3/+2) at 0.81 eV; (+2/0) at 0.89 eV; (0/−2) at 2.83 eV. That puts (+4/+3) 3.29 eV, (+3/+2) 2.53 eV, (+2/0) 2.45 eV and (0/−2) 0.51 eV below HSE06's conduction-band bottom. Not all of that study's levels are settled.", "At a charge of 0, it has 3 Bi at 2.53 to 2.72 Å and 2 O at 2.87 to 3.02 Å, where O had 3 Bi at 2.10 to 2.40 Å and 2 O at 2.73 to 3.10 Å, and lies 0.4 Å off the site. At a charge of −2, it has 4 Bi at 2.56 to 3.00 Å, where O had 3 Bi at 2.10 to 2.40 Å, and lies 0.6 Å off the site, and one O atom has moved 1.4 Å towards the defect's site. At a charge of +2, it has 1 O at 1.67 Å, where O had 3 Bi at 2.10 to 2.40 Å (of which 3 Bi are now 2.58 to 3.34 Å away), and lies 0.7 Å off the site, and 2 Bi atoms have moved 0.6 to 0.7 Å away from the defect's site. At a charge of +3, with one unpaired electron and 79% of the atoms' spin on one O and one S, it has 1 O at 1.60 Å, where O had 3 Bi at 2.10 to 2.40 Å (of which 3 Bi are now 2.68 to 3.66 Å away), and lies 1.2 Å off the site, and one Bi atom has moved 1.1 Å away from the defect's site. At a charge of +4, it has 3 Bi at 2.50 to 2.75 Å and 1 O at 3.00 Å, where O had 3 Bi at 2.10 to 2.40 Å and 1 O at 2.73 Å, and lies 0.5 Å off the site, and 2 O atoms have moved 1.0 to 1.1 Å off their sites.", "At a charge of +2, DD-RSH-CAM leaves a force of 1.2 eV/Å, net of any in the perfect cell, on an atom, so that state might gain up to some tenths of an eV by relaxing.", "That near the valence-band top, and at so high a charge, (+4/+3) may not lie in the gap at all, given the error of the correction for the cell's size.", "In the study in r²SCAN, the last hole at a charge of +4 is bound hardly more deeply, if at all, than one that traps itself in the perfect crystal, which gains 0.30 eV with its self-interaction avoided. So it may belong or pass to the host, and that charge may not be stable. In our tests on nine oxides of Zn, Cd or main-group metals, DD-RSH-CAM's gap was always wider than the measured one, by 0.7 eV on average. So this gap may be too wide, and levels may lie nearer one edge or both than is given.", "The remaining notes are on the crystal's structure and ground state.", "The crystal lies 10 meV per atom above another structure of this formula, a measured one (COD 1526458) in space group P2_1/c too but with its atoms arranged differently.", "The ground state's band edges weren't searched for again with spin–orbit coupling, so its gap with that may be too wide.", "Without spin–orbit coupling, a wide gap in r²SCAN of an oxide of Bi is typically within about 10% of the measured edge of absorption."], "on_the_method": {"known_error": "This sort of defect wasn't checked systematically, but donors' levels deeper than 0.1 eV were 0.4 eV from measured ones on average, and anion vacancies' 0.2 eV."}}, "run_times": {"this_property": ["Our DFT code, r²SCAN DFPT permittivity and Born charges with their ground state (40 atoms, 24 k-points, further k-points of its own for the field's response): 85 s on 16 vCPUs (AMD EPYC).", "Our DFT code, RPA@r²SCAN dielectric matrix at one q-point with its ground state (40 atoms, 2 k-points, 2,815 empty bands, 100 eV screening cutoff): 4.5 min on 16 vCPUs (AMD EPYC).", "Our DFT code, DD-RSH-CAM single point (40 atoms, 18 k-points): 4.1 min on 32 vCPUs (AMD EPYC).", "Our DFT code, DD-RSH-CAM's screened stand-in single point with band energies (40 atoms, 18 k-points, bands at 3 k-points): 6.3 min on 32 vCPUs (AMD EPYC).", "Our DFT code, r²SCAN single point, 2 runs (40 atoms): 8 s (18 k-points) and 15 s (60 k-points) on 16 vCPUs (AMD EPYC).", "Our DFT code, HSE06 single point with band energies (40 atoms, 18 k-points, bands at 3 k-points): 5.5 min on 32 vCPUs (AMD EPYC).", "Our DFT code, r²SCAN single point with band energies (40 atoms, 36 k-points, bands at 4 k-points): 13 s on 16 vCPUs (AMD EPYC).", "Our DFT code, r²SCAN DFPT Γ-point phonons, permittivity and Born charges with their ground state (40 atoms, 24 k-points, further k-points of its own for the field's response): 4.1 min on 16 vCPUs (AMD EPYC).", "Our DFT code, r²SCAN DFPT Γ-point phonons with their ground state (40 atoms, 90 k-points): 15 min on 16 vCPUs (AMD EPYC).", "pydefect, finite-size charge corrections, 38 runs: 2 to 7 s each on 4 vCPUs (AMD EPYC), summing to 1.9 min.", "Its runs, timed or not, include those on the perfect crystal, and the semilocal search for the defect's structures."]}}